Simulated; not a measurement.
{"formula": "Sn2BiSb", "space_group": "R-3m", "property": "electric field gradients and quadrupole couplings", "method": {"name": "r²SCAN+rVV10", "program": "dft", "known_error": "In our tests on 74 crystals, 83 quadrupole couplings of various elements lay typically 10% from the measured ones, and within 25% four times in five, though small ones can be far off."}, "notes": ["Spin–orbit coupling is left out, which can move the gradients at and beside Sn, Bi and Sb. In our tests it moved some heavy elements' by next to nothing, and Bi's in Bi₂Se₃ by over half."], "caution": "Some of these results are doubtful; see the notes after them.", "structure": {"cell": {"a": 4.363, "c": 21.571}, "sites": [["Sn", "6c", 0, 0, 0.247], ["Bi", "3a", 0, 0, 0], ["Sb", "3b", 0, 0, 0.5]], "relaxed_in": "r²SCAN+rVV10", "starting_structure": "a calculated one from the Alexandria database"}, "values": {"sites": null}, "ground_state": {"method": "r²SCAN+rVV10", "program": "dft", "energy_above_hull_meV_per_atom": 40, "magnetic_order": "none"}, "notes_on_the_results": {"notes": ["The gradients are for atoms at rest. Vzz is the tensor's principal value of largest size, in 10²¹ V/m², and η its asymmetry. C_Q is the size of eQVzz/h, for ²⁰⁹Bi, which has spin 9/2 and Q = −422 mb (arXiv:2503.19488). None is given as a value, since a gradient at Bi didn't settle.", "The gradient at Bi didn't settle, since its Vzz of about −0.71 changes by 0.42 on a coarser mesh of k-points.", "Vzz at other sites: Sn −0.06, Sb −0.45. Vzz at Sn is unsure, since it changes much with the k-points.", "At another element's site that isn't called unsure, a coarser mesh of k-points may change the gradient by up to a quarter, or by 0.04 × 10²¹ V/m² where it is small."]}, "run_times": {"this_property": ["r²SCAN+rVV10 single point with electric field gradients, 2 runs (4 atoms, 800 eV cutoff): 21 s (4,000 k-points) and 36 s (8,788 k-points) on 16 vCPUs (AMD EPYC)."]}}